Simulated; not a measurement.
{"film": "amorphous SiOCN with 11% H", "guest": "K", "charge": "+1", "method": "Plane-wave PAW DFT in our DFT code, at Γ, in fixed periodic cells with one added atom of the guest. Many starts were proposed by a learned potential, and r²SCAN found every structure here, with a cutoff of 330 eV, coarse grids and a held total spin. Energies are single points at those structures, with a free spin and the program's search for lower electronic states, in r²SCAN, r²SCAN+rVV10 and PBEsol at 570 eV, and in HSE06 and DD-PBE0 at 510 eV. (The cutoffs are smooth, and the program's warnings quote their upper ends, 10% higher.) Another method may prefer another site, spin or path than r²SCAN's. DD-PBE0 is PBE0 with 1/ε∞ of exact exchange, here 0.36. A full shell with a wide gap was tested for a magnetic state only in r²SCAN. There is no spin–orbit coupling, and no thermal or zero-point term. A cell's highest filled and lowest empty Kohn–Sham levels are given where they lie at the guest, shifted for its images, which can put them outside the gap.", "cells": "The film is modelled by 5 periodic cells, with no surface, which were chosen from 12 for a low energy and a wide gap. Each was built from chosen groups, with no dangling bond, by Wooten, Winer and Weaire's bond switching on our own rough springs, at a chosen 2.25 g/cm³, so its chemistry is assumed, and a deposited film has more defects. The learned potential PET-MAD-S 1.6 then relaxed each, with or without a brief anneal, and kept whichever of 40 or more local disturbances lowered it, and r²SCAN+rVV10 relaxed it to zero stress. This record uses 3 of them.", "check_against_measurements": "This film and charge haven't been checked. In the method's main check, which it missed, singly charged ions' barriers in SiO₂ and As₂Se₃ were about a quarter too low. Six looser comparisons were from 56% too low to 31% too high, and four disputed or doubtful measurements were missed by factors of 2 to 9.", "known_errors": "Cells' barriers scatter by a median 21% of their mean. A missed chain leaves a barrier too high, and a missed site too low. Searched twice as hard from another seed, 11 barriers under 2.8 eV moved by a mean of 7% (37% at worst). Higher ones are usually too high: 11 moved by a mean of 12% (39% at worst), mostly downwards. The RPA, at r²SCAN's structures, differed from 113 full shells' barriers by a mean of 4%, and VASP's r²SCAN from 14 barriers by 1%. In cells four times as large, 9 barriers at charge +1 moved by a mean of 1.4%, and 3 other saddles weren't found again. Real films have rarer and deeper traps, and other defects, than a few small cells do.", "film_alone": {"atoms_in_a_cell": {"Si": 40, "O": 40, "N": 18, "C": 10, "H": 14}, "density_g_per_cm3": 2.35, "r²SCAN_permittivity_at_Γ_as_a_median_of_three_cells": {"static": 4.79, "optical": 2.75}, "gap_at_Γ_eV": {"r²SCAN": 4.75, "r²SCAN+rVV10": 4.66, "PBEsol": 4.15, "HSE06": 5.63, "DD-PBE0": 7.36}}, "definitions": "A cell's barrier is the highest top on the lowest chain of hops found that takes the guest from its lowest site to a site at least 10 Å away, and counts from the lowest site. The search, in r²SCAN, pulled the guest from the low sites in many directions, ran elastic bands between some of them, converged the saddles that mattered, and relaxed to both sides of each. The other methods were run only at the first site and r²SCAN's one or two highest tops, so they can miss their own highest. It's that atom's own barrier, with no field and no other defect. The charge is the whole cell's, and the barrier has no correction for its images. The film's strain energy is that of its atoms as they stand, with the guest taken away, over the untouched film. Its lasting change compares the last site with the first, each emptied and relaxed. Two of the film's atoms count as bonded up to 0.33 Å over their covalent radii's sum, unless both are Si, Ge, B or P and they share two or more N, O or C neighbours. A bond is listed as broken or made only if their distance also changes by over 0.5 Å, and a metal's contacts with metals, Si or Ge aren't listed.", "this_charge's_mean_energy_over_the_stablest_at_mid-gap_eV": {"r²SCAN": 0.0, "HSE06": 0.0}, "mean_barrier_eV": {"r²SCAN": 1.12, "r²SCAN+rVV10": 1.13, "PBEsol": 1.02, "HSE06": 1.09, "DD-PBE0": 1.06}, "methods_spread_percent_of_r²SCAN's": 10, "methods_agree_on_the_cells'_order": true, "rates": {"about": "log₁₀ of the rate a second of such a move, from each method's mean barrier, with an assumed prefactor of 10¹³ a second, no field, and the film and the charge unchanged. An error of 0.2 eV is 1.5 powers of ten at 400 °C.", "100 °C": {"r²SCAN": -2.1, "r²SCAN+rVV10": -2.3, "PBEsol": -0.8, "HSE06": -1.7, "DD-PBE0": -1.3, "r²SCAN's_slowest_and_fastest_cells": [-8.5, 5.4]}, "400 °C": {"r²SCAN": 4.6, "r²SCAN+rVV10": 4.5, "PBEsol": 5.4, "HSE06": 4.8, "DD-PBE0": 5.1, "r²SCAN's_slowest_and_fastest_cells": [1.1, 8.8]}}, "by_cell": {"cell 1": {"search": "84 pulls and 3 bands met 14 sites and 5 converged saddles, in 1,875 force calls, until nothing was left to try.", "barrier_eV": {"r²SCAN": 0.56, "r²SCAN+rVV10": 0.6, "PBEsol": 0.55, "HSE06": 0.51, "DD-PBE0": 0.54, "RPA on r²SCAN's orbitals, at Γ only, with a screening cutoff of 400 eV": 0.6}, "r²SCAN": {"lowest_site": {"film's_bonds_changed": "none", "neighbours_Å": "O 2.55, O 2.84, N 2.93, N 2.93, O 2.94, O 2.97, O 3.15, O 3.25", "guest's_Bader_charge_e": 0.89, "cell's_moment_μB": 0, "film's_strain_energy_eV": 0.29, "atoms_within_3.6_Å_of_the_guest_xyz": "O 0.14 2.28 1.13; O 1.13 -2.01 1.65; N -0.35 -2.89 -0.36; N -0.76 -0.95 -2.66; O 2.50 1.22 0.96; O -0.63 -0.54 2.85; H -1.09 -2.76 0.33; O -3.00 -0.97 0.00; O 1.91 -1.13 -2.37; Si 1.64 2.38 1.72; Si 1.19 -3.12 0.44; O -1.66 2.95 -0.43; Si -0.84 -2.65 -2.00"}, "highest_top": {"distance_from_the_lowest_site_Å": 5.9, "film's_bonds_changed_since_then": "none", "neighbours_Å": "O 2.63, H 2.64, O 2.90, N 3.32", "guest's_Bader_charge_e": 0.92, "cell's_moment_μB": 0, "film's_strain_energy_eV": 0.22, "atoms_within_3.6_Å_of_the_guest_xyz": "O 1.23 -1.17 2.01; H -0.36 1.28 -2.28; O 1.36 -2.55 -0.15; H -2.05 1.44 -1.79; C -1.17 2.00 -2.15; N 0.79 3.23 0.03; O 0.49 -2.22 -2.48; H -3.34 -0.75 -0.19; Si 2.09 -2.41 1.29; Si -0.71 3.34 -0.86; H 1.64 3.13 -0.52"}, "hops": [{"top_eV": 0.5, "neighbours_at_the_top_Å": "O 2.63, H 2.63, O 2.87, O 3.12", "next_site_eV": 0.44, "neighbours_there_Å": "O 2.88, O 2.91, O 2.94, N 3.34", "guest_moves_Å": 5.6, "film's_largest_move_Å": 0.3, "lesser_sites_passed": 1}, {"top_eV": 0.56, "neighbours_at_the_top_Å": "O 2.63, H 2.64, O 2.90, N 3.32", "next_site_eV": 0.17, "neighbours_there_Å": "O 2.90, O 2.95, O 2.98, O 3.01, O 3.11, O 3.18", "guest_moves_Å": 5.1, "film's_largest_move_Å": 0.2, "lesser_sites_passed": 1}, {"top_eV": 0.47, "neighbours_at_the_top_Å": "H 2.66, H 2.72, O 2.98, O 3.00, O 3.02", "next_site_eV": 0.14, "neighbours_there_Å": "O 2.75, O 2.81, O 2.81, O 2.88, H 2.89, O 2.98", "guest_moves_Å": 5.7, "film's_largest_move_Å": 0.1}], "film's_bonds_changed_at_the_end": "none", "lasting_change_in_the_film_eV": 0.0}}, "cell 2": {"search": "171 pulls and 2 bands met 13 sites and 4 converged saddles, in 4,130 force calls, of which the last 3,573 gained little or nothing.", "barrier_eV": {"r²SCAN": 1.19, "r²SCAN+rVV10": 1.21, "PBEsol": 1.07, "HSE06": 1.14, "DD-PBE0": 1.11}, "r²SCAN": {"lowest_site": {"film's_bonds_changed": "none", "neighbours_Å": "O 2.73, O 2.75, N 2.92, O 2.96, O 3.04, O 3.24, O 3.27", "guest's_Bader_charge_e": 0.91, "cell's_moment_μB": 0, "film's_strain_energy_eV": 0.22, "atoms_within_3.6_Å_of_the_guest_xyz": "O 2.61 -0.76 0.25; O 0.33 2.71 -0.34; N -0.88 -2.52 -1.20; O -2.10 2.06 -0.37; O -0.81 -0.37 -2.91; O 1.61 -1.93 -2.05; O -2.98 0.28 1.31; Si -1.05 2.90 -1.28; Si 0.78 -3.08 -1.22"}, "highest_top": {"distance_from_the_lowest_site_Å": 7.7, "film's_bonds_changed_since_then": "none", "neighbours_Å": "H 2.41, N 2.62, N 2.65, H 2.72, O 2.91", "guest's_Bader_charge_e": 0.86, "cell's_moment_μB": 0, "film's_strain_energy_eV": 0.7, "atoms_within_3.6_Å_of_the_guest_xyz": "H 1.16 -0.95 -1.89; N 0.78 1.64 -1.90; N -0.14 0.93 2.48; H -0.05 2.15 -1.62; H -2.48 -0.96 0.57; N -2.14 -1.76 0.05; O -0.89 -1.64 2.23; H 0.73 1.45 2.49; H 0.93 -2.92 0.24; Si 0.08 -0.70 3.08; C 0.91 -1.83 -2.48; Si -1.34 -2.81 1.20; H 0.81 -2.69 -1.81; O 1.60 -1.19 2.81; O 1.59 3.08 0.07"}, "hops": [{"top_eV": 0.76, "neighbours_at_the_top_Å": "H 2.70, H 2.88, O 2.91, O 2.93", "next_site_eV": 0.09, "neighbours_there_Å": "O 2.70, O 2.72, O 2.94, O 2.99, O 3.03", "guest_moves_Å": 8.3, "film's_largest_move_Å": 0.4, "lesser_sites_passed": 2}, {"top_eV": 1.19, "neighbours_at_the_top_Å": "H 2.41, N 2.62, N 2.65, H 2.72, O 2.91", "next_site_eV": 0.57, "neighbours_there_Å": "H 2.54, H 2.66, H 2.72, H 2.74, O 2.78, O 2.83, N 2.92, O 3.12", "guest_moves_Å": 7.6, "film's_largest_move_Å": 0.4, "lesser_sites_passed": 2}], "film's_bonds_changed_at_the_end": "none", "lasting_change_in_the_film_eV": 0.0}}, "cell 3": {"search": "170 pulls and 2 bands met 24 sites and 4 converged saddles, in 5,110 force calls, of which the last 3,610 gained little or nothing.", "barrier_eV": {"r²SCAN": 1.6, "r²SCAN+rVV10": 1.56, "PBEsol": 1.43, "HSE06": 1.62, "DD-PBE0": 1.54}, "r²SCAN": {"lowest_site": {"film's_bonds_changed": "none", "neighbours_Å": "O 2.77, O 2.77, O 3.08, O 3.27", "guest's_Bader_charge_e": 0.93, "cell's_moment_μB": 0, "film's_strain_energy_eV": 0.2, "atoms_within_3.6_Å_of_the_guest_xyz": "O -0.68 0.28 -2.67; O 2.33 -1.42 -0.43; O 2.86 0.68 0.92; O 1.29 -2.49 1.68; Si 3.41 -0.19 -0.39; O -0.55 2.86 -1.88; O -0.03 -2.12 -2.88"}, "highest_top": {"distance_from_the_lowest_site_Å": 5.9, "film's_bonds_changed_since_then": "none", "neighbours_Å": "H 2.37, N 2.60, O 2.76, O 2.79, H 2.82, N 2.91, Si 2.94", "guest's_Bader_charge_e": 0.85, "cell's_moment_μB": 0, "film's_strain_energy_eV": 0.71, "atoms_within_3.6_Å_of_the_guest_xyz": "H 0.58 -0.77 -2.17; N -2.59 -0.15 0.23; H 0.25 0.93 -2.54; C 1.02 0.14 -2.56; O -0.98 1.43 2.15; O 2.04 -1.85 0.41; H 0.36 -0.54 2.75; N 2.83 0.69 0.14; Si 2.55 -0.55 1.36; Si -2.33 0.63 1.72; H -2.94 0.49 -0.47; Si 2.49 0.82 -1.65; C 1.40 -0.24 2.93; O -2.17 -2.17 -1.33; Si -3.11 -1.75 -0.09; O 2.01 2.37 -1.76"}, "hops": [{"top_eV": 1.6, "neighbours_at_the_top_Å": "H 2.37, N 2.60, O 2.76, O 2.79, H 2.82, N 2.91, Si 2.94", "next_site_eV": 0.0, "neighbours_there_Å": "O 2.77, O 2.77, O 3.08, O 3.27", "guest_moves_Å": 11.6, "film's_largest_move_Å": 0.0, "lesser_sites_passed": 2}], "film's_bonds_changed_at_the_end": "none", "lasting_change_in_the_film_eV": 0.0}}}, "run_times": ["further relaxations at one charge, in r²SCAN at the searches' cutoff, in our DFT code, 3 runs (123 atoms): 656 to 829 s each on 8 vCPUs (AMD EPYC).", "a stretch of the search for hops, in r²SCAN at the searches' cutoff, in our DFT code, 5 runs (123 atoms): 3,493 to 7,586 s each on 8 vCPUs (AMD EPYC, Intel Xeon).", "single points in r²SCAN, with the search for lower states, in our DFT code, 6 runs (122 to 123 atoms): 86 to 303 s each on 8 vCPUs (AMD EPYC, Intel Xeon).", "single points in r²SCAN, then r²SCAN+rVV10, then PBEsol, with the search for lower states, in our DFT code, 7 runs (123 atoms): 55 to 139 s each on 8 vCPUs (AMD EPYC, Intel Xeon).", "single points in HSE06, then DD-PBE0, with the search for lower states, in our DFT code, 7 runs (123 atoms): 14 to 23 s each on one H200.", "relaxations of the film with the guest taken out, in r²SCAN at the searches' cutoff, in our DFT code, 3 runs (122 atoms): 96 to 116 s each on 4 vCPUs (AMD EPYC).", "single point with r²SCAN, then the RPA, in our DFT code, 3 runs (123 atoms): 42 to 47 s each on one H200."]}